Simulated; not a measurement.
{"formula": "AgZn6Al5", "space_group": "C2/m", "property": "orbital make-up of the electronic states", "method": {"name": "r²SCAN, with Löwdin's projections of the states", "program": "our DFT code", "known_error": "In our tests on 61 crystals, our DFT code and VASP agreed within 0.05 eV on a centre and 1 point on a share nine times in ten, but another choice of orbitals often changes a share by 10 to 60% of itself, and typically moves a centre by 0.1 eV, or by 0.3 for an early metal's d and 0.7 for a metal's p."}, "notes": ["Our DFT code projects the states on free atoms' orbitals, made orthogonal by Löwdin's method, and our own script averages over energy, so counts and shares are approximate.", "A shell's centre is the mean energy of the middle 80% of its filled states, over all its element's atoms, and its marks are the means around their 10% and 90% points. Its count includes its share of the bonds, so a formally empty shell has one too.", "In our tests against measurement (in arXiv:1505.05245 and arXiv:2007.11150), r²SCAN put the d states of Zn and Cd 1.6 to 3.2 eV too high.", "Energies are from the Fermi level, and states are counted down to −12 eV, or −17 for Zn 3d and Al 3p. A shell may have gaps between its marks, so its centre is a mean and needn't be a level. Weight in a distant band can pull a mark far out, and the centre too.", "Densities of states are of both spins, and are converged to about 5%, except beside narrow peaks and in dips. Those at the Fermi level are averaged over about 0.1 eV, so beside a steep edge they take in its tail."], "caution": "Some of these results are doubtful; see the notes after them.", "values": {"filled_shells": {"Ag 4d": {"electrons_per_atom": 9.8, "centre_eV": -5.94, "lower_mark_eV": -7.1, "upper_mark_eV": -4.6}, "Zn 3d": {"electrons_per_atom": 10.0, "centre_eV": -7.92, "lower_mark_eV": -8.4, "upper_mark_eV": -7.4}, "Al 3p": {"electrons_per_atom": 2.7, "centre_eV": -4.46, "lower_mark_eV": -8.8, "upper_mark_eV": -0.9}}, "states_at_the_fermi_level_per_eV_per_atom": 0.27, "mean_states_per_eV_per_atom_in_ranges_from_the_fermi_level": {"−1.5 to 0 eV": 0.31, "−0.3 to 0 eV": 0.28, "0 to 0.3 eV": 0.27, "0 to 1.5 eV": 0.31}, "shares_at_the_fermi_level_percent": {"Al 3p": 38, "Zn 3d": 2, "Ag 4d": 2, "the rest": 58}, "states_at_the_fermi_level_per_eV_per_atom_of_its_element": {"Ag 4d": 0.058, "Zn 3d": 0.01, "Al 3p": 0.25}}, "structure": {"cell": {"a": 9.057, "b": 8.528, "c": 4.844, "beta": 99.46}, "sites": [["Ag", "2a", 0, 0, 0], ["Zn", "4i", 0.2549, 0, 0.759], ["Zn", "8j", 0.2475, 0.3319, 0.7425], ["Al", "2d", 0, 0.5, 0.5], ["Al", "4g", 0, 0.3319, 0], ["Al", "4h", 0, 0.1644, 0.5]], "relaxed_in": "r²SCAN", "starting_structure": "a calculated one from the Alexandria database"}, "ground_state": {"method": "r²SCAN", "program": "our DFT code", "energy_above_hull_meV_per_atom": 47, "magnetic_order": "none"}, "notes_on_the_results": {"notes": ["Within 1.5 eV of the Fermi level the density of states, per eV and atom and averaged over about 0.1 eV, is highest (0.35) at the lower end of that range. Within 1.5 eV of the Fermi level it is lowest (0.26) at +0.10 eV.", "The rest of the states lies in shells that aren't named, such as most elements' outer s, or in no orbital, as between the atoms. At the Fermi level it is so large that the named shells are a poor description. Most metals' empty p shells aren't projected on, so their neighbours' counts and shares take in part of that weight."]}, "run_times": {"this_property": ["Our DFT code, r²SCAN single point with density of states (12 atoms, 288 k-points, 1,694-point k-mesh for the density of states): 32 s on 16 vCPUs (AMD EPYC)."]}}